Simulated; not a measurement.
{"formula": "Al2SiO4F2", "space_group": "Pnma", "property": "band gap", "method": {"name": "HSE06, without phonons or spin–orbit coupling, but for the values that name the coupling", "program": "dft"}, "structure": {"cell": {"a": 8.796, "b": 8.392, "c": 4.652}, "sites": [["Al", "8d", 0.1306, 0.0829, 0.0965], ["Si", "4c", 0.4402, 0.25, 0.8976], ["O", "4c", 0.0317, 0.25, 0.296], ["O", "4c", 0.2559, 0.25, 0.9578], ["O", "8d", 0.0108, 0.5922, 0.2108], ["F", "8d", 0.2476, 0.5569, 0.9022]], "relaxed_in": "r²SCAN", "starting_structure": "a measured one from the Crystallography Open Database"}, "values": {"band_gap_eV": 8.08, "gap_type": "direct", "valence_top_at": "Γ", "conduction_bottom_at": "Γ", "least_direct_gap_eV": 8.08, "band_gap_with_spin_orbit_eV": 8.08}, "ground_state": {"method": "r²SCAN", "program": "dft", "energy_above_hull_meV_per_atom": 0, "band_gap_eV": 6.93, "magnetic_order": "none"}, "notes_on_the_results": {"notes": ["Spin–orbit coupling doesn't change the gap in r²SCAN on this structure, and so is taken not to change HSE06's."], "on_the_method": {"known_error": "In our tests on 19 crystals other than halides to which it gave over 6 eV, HSE06 missed the measured gap, mostly an edge of absorption, by 0.65 eV on average, and was usually too narrow."}}, "run_times": {"this_property": ["HSE06 single point (36 atoms, 16 k-points): 30 s on 16 vCPUs (AMD EPYC).", "r²SCAN+SOC single point with band energies (36 atoms, 45 k-points, with a search for the band edges): 5.8 min on 16 vCPUs (AMD EPYC).", "Together these used 1.7 vCPU-hours.", "Of these, the runs added for a study of the band edges with spin–orbit coupling used 93 vCPU-minutes."]}}